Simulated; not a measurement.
{"formula": "YNiIn4", "space_group": "Cmcm", "property": "relaxed structure and formation energy", "method": {"name": "r²SCAN", "program": "dft", "known_error": "On alloys and other crystals with few anions or none in our tests, it missed measured formation enthalpies by 0.05 eV per atom and volumes by 1.5% on average. Its competing phases and elements may have used any of our builds. Put on one zero, their energies agreed within 0.13 meV per atom in nine of ten, but about one magnetic run in fifty ended in another state."}, "notes": ["A learned potential took the relaxation's first steps, and DFT finished it. No distortion of lower symmetry was looked for, except any that an order of spins or orbitals brings, so the crystal may be unstable against one.", "The hull is built from a list of measured and predicted phases of these elements, in the same method. Most of those were relaxed by a learned potential and then loosely by DFT, which in a few left the potential's cell as it was.", "In our tests the cohesive energies of 22 transition metals missed by 0.4 eV per atom on average, and a compound carries its elements' errors in proportion.", "The states at the Fermi level are averaged over about 0.1 eV.", "A label such as In1 counts that element's sites, in the structure's order.", "The formation energy is relative to hcp Y (ferromagnetic in r²SCAN, unlike the real metal; the moments lower that metal by about 40 meV per Y atom), ferromagnetic fcc Ni and tetragonal In.", "Our list of phases has no other structure of this formula, so none was compared."], "values": {"formation_energy_eV_per_atom": -0.409, "energy_above_hull_meV_per_atom": 19, "cohesive_energy_eV_per_atom": 3.47, "band_gap_eV": 0.0, "states_at_fermi_level_per_eV_per_atom": 0.3, "unenhanced_sommerfeld_coefficient_mJ_per_K2_per_mol_of_atoms": 0.71, "density_g_per_cm3": 7.72, "volume_Å3_per_atom": 21.76, "magnetic_order": "none", "dimensions_of_bonding": 3, "is_polar": false, "nearest_neighbours_Å": {"Ni–In": 2.56, "In–In": 2.95, "Y–In": 3.19}, "neighbours": {"Y": "13 In at 3.19 to 3.75 Å and 2 Ni at 3.27 Å", "Ni": "7 In (1 at 2.56, 2 at 2.59 and 4 at 2.72 Å) and 2 Y at 3.27 Å", "In1": "8 In (6 at 3.08 and 2 at 3.65 Å) and 4 Y at 3.49 Å [distorted cuboctahedron]", "In2": "1 Ni at 2.56 Å, 8 In (4 at 3.08 and 4 at 3.24 Å) and 3 Y (1 at 3.19 and 2 at 3.75 Å) [distorted cuboctahedron]", "In3": "3 Ni (1 at 2.59 and 2 at 2.72 Å), 6 In (1 at 2.95, 3 at 3.08 and 2 at 3.24 Å) and 3 Y (2 at 3.26 and 1 at 3.44 Å)"}, "lowest_mixture_of_other_formulas": [{"formula": "YIn3", "space_group": "Pm-3m", "share_of_atoms": 0.556, "formation_energy_eV_per_atom": -0.528, "structure_is_from": "the Materials Project"}, {"formula": "YNi4In6", "space_group": "I-42m", "share_of_atoms": 0.306, "formation_energy_eV_per_atom": -0.34, "structure_is_from": "Alexandria"}, {"formula": "Ni2In3", "space_group": "P-3m1", "share_of_atoms": 0.139, "formation_energy_eV_per_atom": -0.223, "structure_is_from": "the Materials Project"}], "energy_above_that_mixture_meV_per_atom": 19}, "structure": {"cell": {"a": 4.366, "b": 16.377, "c": 7.305}, "sites": [["Y", "4c", 0, 0.3768, 0.25], ["Ni", "4c", 0, 0.7279, 0.25], ["In", "4a", 0, 0, 0], ["In", "4c", 0, 0.5715, 0.25], ["In", "8f", 0, 0.187, 0.0484]], "relaxed_in": "r²SCAN", "before_relaxation": {"source": "a calculated one from the Open Quantum Materials Database", "space_group": "Cmcm", "cell": {"a": 4.413, "b": 16.545, "c": 7.317}, "sites": [["Y", "4c", 0, 0.3768, 0.25], ["Ni", "4c", 0, 0.7271, 0.25], ["In", "4a", 0, 0, 0], ["In", "4c", 0, 0.5708, 0.25], ["In", "8f", 0, 0.1863, 0.0475]]}}, "notes_on_the_results": {"notes": ["The relaxed crystal is itself among the listed phases, one built by analogy with a form of PrNiIn₄.", "No lower state came from starting with parallel or opposed spins."]}, "run_times": {"relaxation_and_ground_state": ["The learned potential PET-OMat, first guess at the structure, which DFT may not use (12 atoms): 13 s on 4 vCPUs (AMD EPYC).", "r²SCAN single point, 7 runs (12 atoms): from 13 s (192 k-points, light settings) to 36 s (144 k-points, spin-polarised, light settings) on 4 vCPUs (AMD EPYC), summing to 2.9 min.", "r²SCAN single point, 5 runs: from 8 s (12 atoms, 360 k-points) to 45 s (24 atoms, 96 k-points, spin-polarised, light settings) on 16 vCPUs (AMD EPYC), summing to 2.2 min.", "r²SCAN relaxation, 2 runs (12 atoms, 5 steps): 12 s (160 k-points) and 16 s (360 k-points) on 16 vCPUs (AMD EPYC).", "r²SCAN single point with band energies (12 atoms, 162 k-points, bands at 175 k-points): 13 s on 16 vCPUs (AMD EPYC).", "Together these used 59 vCPU-minutes."]}}